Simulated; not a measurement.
{"formula": "Na2SrZnAs2", "space_group": "Pmc2_1", "property": "spin–orbit splittings at the band edges", "method": {"name": "r²SCAN with spin–orbit coupling", "program": "dft", "known_error": "In our tests on 11 semiconductors with no atom heavier than tellurium, r²SCAN's split-off energies were typically 5% under the measured ones (in Carrier and Wei, arXiv:cond-mat/0403409), while its gaps are usually too narrow, and its spin splittings have had only one test against measurement (Sakano et al., arXiv:1205.3005)."}, "notes": ["The bands, and so the gap, were made self-consistent with spin–orbit coupling, with no atom moved."], "caution": "The crystal's structure or ground state is in some doubt; see the notes after the results.", "structure": {"cell": {"a": 4.401, "b": 8.428, "c": 7.583}, "sites": [["Na", "2a", 0, 0.1602, 0], ["Na", "2b", 0.5, 0.0781, 0.3273], ["Sr", "2a", 0, 0.4428, 0.356], ["Zn", "2b", 0.5, 0.3106, 0.7053], ["As", "2a", 0, 0.1681, 0.6229], ["As", "2b", 0.5, 0.378, 0.0664]], "relaxed_in": "r²SCAN", "starting_structure": "a calculated one from the Alexandria database"}, "values": {"r²SCAN_gap_without_the_coupling_eV": 0.43, "r²SCAN_gap_with_the_coupling_eV": 0.39, "valence_top_at": "Γ", "conduction_bottom_at": "Γ", "valence_split_off_energy_eV": 0.24, "valence_spin_splitting_meV": 0, "valence_spin_splitting_coefficient_α_eV_Å": 0.09, "conduction_spin_splitting_meV": 0, "conduction_spin_splitting_coefficient_α_eV_Å": 0.24}, "ground_state": {"method": "r²SCAN", "program": "dft", "energy_above_hull_meV_per_atom": 0, "magnetic_order": "none"}, "notes_on_the_results": {"notes": ["Without the coupling, the valence edge at Γ has three levels within 281 meV. With it, the second pair of levels there lies 153 meV lower than the first, and the third 396 meV lower. That fits one threefold level which the crystal field has split, with a split-off energy of 243 meV, though the levels' orbitals weren't examined.", "Without the coupling, the conduction edge isn't a threefold level that lies clear of the other bands, so it gets no split-off energy.", "Spins at the valence edge: the band's two branches lie within 1 meV of each other. Near Γ they part by 2αk, with a linear coefficient α of 0.09 eV Å across [0 0 1] and next to nothing along it. The spins turn the opposite way to k as k goes round the point, in Dresselhaus's pattern. Their component along any one axis makes up at most 76% of their squared length, with each direction of k weighted by its splitting squared. But the spin–orbit field that splits the branches keeps less to one axis than the spins do, since they follow it more fully along some axes than along others. The field's share, which is the largest α² over the sum of α² along α's three principal axes, is 57%, and counts as the overall share. Rashba's pattern makes up 7% of the spins' squared length, with the same weights.", "Spins at the conduction edge: the band's two branches lie within 1 meV of each other. Near Γ they part by 2αk, with a linear coefficient α of 0.24 eV Å along [1 0 0], 0.13 along [0 1 0], and next to nothing at right angles to both. The spins circle round the point at right angles to k, in Rashba's pattern. Their component along any one axis makes up at most 77% of their squared length, with each direction of k weighted by its splitting squared. Rashba's pattern makes up 92% of the spins' squared length, with the same weights.", "The remaining notes are on the crystal's structure and ground state.", "In r²SCAN, a gap as narrow as this crystal's is often half the real one, or less."]}, "run_times": {"this_property": ["r²SCAN+SOC single point with band energies (12 atoms, 54 k-points, with a search for the band edges over many further k-points): 1.8 min on 16 vCPUs (Intel Xeon)."]}}